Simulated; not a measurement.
{"formula": "Sr2Bi2CuO6", "space_group": "Cccm", "property": "relaxed structure and formation energy", "method": {"name": "r²SCAN+rVV10", "program": "dft", "known_error": "On layered crystals in our tests, it missed measured formation enthalpies by 0.08 eV per atom and volumes by 1.9% on average. Its competing phases and elements may have used any of our builds. Put on one zero, their energies agreed within 0.13 meV per atom in nine of ten, but about one magnetic run in fifty ended in another state."}, "notes": ["A learned potential took the relaxation's first steps, and DFT finished it. No distortion of lower symmetry was looked for, except any that an order of spins or orbitals brings, so the crystal may be unstable against one.", "The values with spin–orbit coupling rest on a further run, with no atom moved and the spins started along c. All the others leave it out. In our tests on four compounds of Pb, formation energies lay 0.12 eV per atom below measured enthalpies on average without the coupling, and 0.03 below with it.", "The hull is built from a list of measured and predicted phases of these elements, in the same method. Most of those were relaxed by a learned potential and then loosely by DFT, which in a few left the potential's cell as it was.", "In our tests the cohesive energies of 22 transition metals missed by 0.4 eV per atom on average, and a compound carries its elements' errors in proportion.", "Without spin–orbit coupling, which lowers free atoms of Tl, Pb, Bi and Po, the cohesive energy is too high.", "The states at the Fermi level are averaged over about 0.1 eV.", "A label such as O1 counts that element's sites, in the structure's order.", "Our list of phases has no other structure of this formula, so none was compared.", "r²SCAN binds monovalent Cu in oxides too weakly against divalent Cu and the metal, by about 0.1 eV for each Cu atom in our test against measurement. So it makes Cu₂O unstable against CuO and Cu, though the real one is stable.", "Without a U, r²SCAN+rVV10 can turn an insulating oxide or halide with moments into a metal.", "r²SCAN+rVV10 can give a metal moments that are too large, or that the real one lacks, and can choose the wrong order."], "structure": {"cell": {"a": 5.427, "b": 24.94, "c": 5.073}, "sites": [["Sr", "8l", 0.2475, 0.6792, 0], ["Bi", "8l", 0.2301, 0.0639, 0], ["Cu", "4e", 0.25, 0.25, 0], ["O", "8h", 0, 0.249, 0.25], ["O", "8l", 0.1602, 0.933, 0], ["O", "8l", 0.2308, 0.3553, 0]], "relaxed_in": "r²SCAN+rVV10", "before_relaxation": {"source": "a calculated one from the Open Quantum Materials Database", "space_group": "Cccm", "cell": {"a": 5.394, "b": 24.696, "c": 5.138}, "sites": [["Sr", "8l", 0.2483, 0.678, 0], ["Bi", "8l", 0.2336, 0.0615, 0], ["Cu", "4e", 0.25, 0.25, 0], ["O", "8h", 0, 0.2491, 0.25], ["O", "8l", 0.1666, 0.9365, 0], ["O", "8l", 0.2316, 0.3558, 0]]}}, "values": {"formation_energy_eV_per_atom": -1.889, "energy_above_hull_meV_per_atom": 44, "cohesive_energy_eV_per_atom": 4.64, "band_gap_eV": 0.0, "states_at_fermi_level_per_eV_per_atom": 0.13, "unenhanced_sommerfeld_coefficient_mJ_per_K2_per_mol_of_atoms": 0.31, "density_g_per_cm3": 7.28, "volume_Å3_per_atom": 15.61, "magnetic_order": "antiferromagnetic", "kind_of_order_is_decided_in_this_method": true, "net_moment_μB_per_formula_unit": 0.0, "formation_energy_with_spin_orbit_eV_per_atom": -1.832, "band_gap_with_spin_orbit_eV": 0.0, "states_at_fermi_level_with_spin_orbit_per_eV_per_atom": 0.13, "dimensions_of_bonding": 2, "is_polar": false, "nearest_neighbours_Å": {"Cu–O": 1.86, "Bi–O": 2.03, "Sr–O": 2.55}, "neighbours": {"Sr": "9 O at 2.55 to 2.96 Å", "Bi": "4 O (1 at 2.03, 1 at 2.12 and 2 at 2.57 Å, the nearest two 94° apart) [BiO₄, all to one side, with angles of 81, 89, 94 and 163°]", "Cu": "6 O (4 at 1.86 and 2 at 2.63 Å) [CuO₄ square, angles 86 to 94°]", "O1": "2 Cu at 1.86 Å (178° apart) and 4 Sr (2 at 2.55 and 2 at 2.57 Å)", "O2": "3 Bi (1 at 2.12 and 2 at 2.57 Å) and 1 Sr at 2.84 Å", "O3": "1 Bi at 2.03 Å, 1 Cu at 2.63 Å and 4 Sr (2 at 2.68, 1 at 2.73 and 1 at 2.96 Å)"}, "shortest_distances_of_other_pairs_Å": {"Sr–Cu": 3.09, "Sr–Sr": 3.53, "Bi–Bi": 3.56, "Cu–Cu": 3.71, "Sr–Bi": 3.84}, "lowest_mixture_of_other_formulas": [{"formula": "SrBi2O4", "space_group": "C2/m", "share_of_atoms": 0.636, "formation_energy_eV_per_atom": -1.904, "structure_is_from": "the Materials Project"}, {"formula": "SrCuO2", "space_group": "Cmcm", "share_of_atoms": 0.364, "formation_energy_eV_per_atom": -1.986, "structure_is_from": "the Materials Project"}], "energy_above_that_mixture_meV_per_atom": 44}, "measured": ["Measured on Bi2Sr2CuO6 (phase not stated): Sommerfeld coefficient 0.909 mJ/(K²·mol of atoms) (single crystal, normal state in 5 T field, approximate, oxygen content 6+y).", "Measured on Bi2Sr2CuO6 (Bi2201): density 7.05 g/cm³ (maximum density of ceramics, approximate)."], "notes_on_the_results": {"notes": ["Through its 9 O, Sr shares faces with 5 Sr and 4 Cu, edges with 3 Bi, and corners with 8 Sr and 1 Bi. Through its 4 O, Bi shares edges with 3 Sr and 2 Bi, and corners with 1 Sr, 2 Bi (Bi–O–Bi 163°) and 1 Cu. Through its 6 O, Cu shares faces with 8 Sr, and corners with 2 Bi and 4 Cu (Cu–O–Cu 178°).", "The strongest bonds, judged by their lengths, form layers, and the shortest contact between those is Bi–O at 3.29 Å.", "The formation energy is relative to fcc Sr (ferromagnetic in r²SCAN+rVV10, unlike the real metal; the moments lower that metal by about 8 meV per Sr atom), rhombohedral Bi, fcc Cu and O₂ molecules.", "The relaxed crystal is itself among the listed phases, one from the Materials Project, and the Materials Project or the COD lists a sample in its space group."]}, "run_times": {"relaxation_and_ground_state": ["The learned potential PET-MAD, first guess at the structure, which DFT may not use (22 atoms): 18 s on 4 vCPUs (AMD EPYC).", "r²SCAN+rVV10 single point, 10 runs: from 7 s (22 atoms, 100 k-points, light settings) to 35 s (44 atoms, 48 k-points, spin-polarised, light settings) on 16 vCPUs, summing to 3.5 min.", "r²SCAN+rVV10 single point, 2 runs (22 atoms, 80 k-points, light settings): 15 to 22 s each on 4 vCPUs (AMD EPYC).", "r²SCAN+rVV10 relaxation, 3 runs (22 atoms): from 20 s (120 k-points, 8 steps) to 93 s (270 k-points, spin-polarised, 8 steps) on 16 vCPUs (AMD EPYC), summing to 2.5 min.", "r²SCAN+rVV10 single point with band energies (22 atoms, 270 k-points, bands at 190 k-points, spin-polarised): 2.0 min on 16 vCPUs (Intel Xeon).", "r²SCAN+rVV10 single point with density of states (22 atoms, 60 k-points, 480-point k-mesh for the density of states, spin-polarised): 37 s on 16 vCPUs (AMD EPYC).", "r²SCAN+rVV10+SOC single point with density of states (22 atoms, 60 k-points, 480-point k-mesh for the density of states): 1.8 min on 16 vCPUs (AMD EPYC).", "Together these used 2.8 vCPU-hours."]}}